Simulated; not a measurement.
{"material": "amorphous SiO₂/largely crystalline HfO₂ with an oxide layer of 75% Ge and 25% Sr", "family": "dipole layers between amorphous silica and largely crystalline hafnia", "design": {"dopant": "Ge", "codopant": "Sr", "share": 25}, "added_cations_1e14_per_cm2": {"Ge": 5.44, "Sr": 1.81}, "method": "Learned potentials made this structure. NEP89 quenched the two films, and PET-MAD relaxed them, and then, with every mass set to 25 u, melted the middle of the stack at 5000 K, held it at 3200 K for 4.5 ps, cooled it to 1400 K in 9 ps and then to 100 K, and relaxed it. r²SCAN at 500 eV (PAW, Γ point, dipole correction) then relaxed it for up to 12 steps, towards 0.12 eV/Å. Atoms tagged 0 stayed where the potentials put them, and those tagged 2 moved as one body. The undoped stacks' and crystalline oxides' values were calculated beforehand in the DFT code, with the same PAW files. A threshold shift is the vacuum step of a blank, which is the same stack with a layer of HfO₂, less this stack's.", "check_against_measurements": "This method missed its check: for six elements, differences between mean shifts were 0.32 V off, where 0.25 was allowed and predicting no change gives 0.44. That supports a large change's direction, and not its size. The other quantities are unchecked. No measured shift was compared for Ge. Measured with Sr alone, in other stacks: the most negative of five caps of unknown dose (Kirsch et al., Applied Physics Letters, 2008), whose shifts were 0.25 to 0.6 V in size (Sivasubramani et al., VLSI Symposium 2007).", "limits": "There is no silicon channel, gate metal or fixed charge, and the layer was put at the interface by hand. The potentials have no explicit long-range electrostatics. PET-MAD's energies favour large dipoles more than r²SCAN's do, so it probably exaggerates differences between layers. The slab's free faces can set its gap. The melt's height is fixed by an assumed volume for each oxide, which the added thickness mostly repeats.", "note": "This is one small glass. Its step scatters from glass to glass by 0.6 to 1.2 V, depending on the layer, so only the mean of many is a prediction. A state's shares are as the DFT code divides it among the atoms, and another division would give other shares.", "zero_of_the_shifts": "The blank only adds HfO₂ to HfO₂, which should shift nothing, yet its vacuum step lies 0.26 ± 0.05 V from that of the stack with no layer, for an unknown cause. So the zero of these shifts is unsure by about that much, and those from the blank were mostly more negative than the measured ones.", "threshold_shift_of_all_cells_V": {"mean": -0.5, "standard_error": 0.07, "cells": 128, "mean_from_the_stack_with_no_layer": -0.235}, "r2SCAN": {"vacuum_step_hafnia_less_silica_eV": -1.377, "slab_gap_eV": 3.64, "highest_filled_state_shares": {"Si": 0.03, "O": 0.95, "Hf": 0.0, "Ge": 0.0, "Sr": 0.02}, "lowest_empty_state_shares": {"Si": 0.01, "O": 0.54, "Hf": 0.3, "Ge": 0.13, "Sr": 0.02}, "threshold_shift_V": -0.131, "largest_force_left_eV_per_angstrom": 0.092, "dopants": {"Ge": {"effective_coordination_number": 4.15, "oxygen_bond_angstrom": 1.771, "share_of_its_oxygens_on_Si": 0.29, "share_of_its_oxygens_on_Hf": 0.62}, "Sr": {"effective_coordination_number": 4.03, "oxygen_bond_angstrom": 2.457, "share_of_its_oxygens_on_Si": 0.56, "share_of_its_oxygens_on_Hf": 0.44}}, "Si_O_Si_bridges": 41, "oxygens_on_one_Si": 14, "O_O_bonds": 0}, "structure_from_the_learned_potentials": {"cell_angstrom": [10.5, 10.5, 29.0], "elements": "Si O O O O O O Si O Si O O Si O Si Si O O O O O O O Si O Si Si Si O Si O O Si O Si O O O Si Si O O O O O O Si Si O O O O O O Si Si O O O O O Si Si O O O O Si O Si O Si O Hf Hf O Hf Hf Hf O O Hf Hf O O Hf Hf O Hf O O O O O O O Hf O Hf Hf O O O Hf O O O O O O Hf O O Hf O O O Hf O O O Hf O O O Hf O Hf O O O O O O O Hf Hf O Hf Hf O O O O O Ge Sr O O O O Ge Ge Ge O O Ge O O Ge O O Sr O O O", "tags": "0001010101010001011001101010100111000001011010011110001100101100101111101222212122212212112121222111122122112211111112222221122111212121122121111111111111111111111111", "positions_angstrom": [[4.192, 7.309, 6.22], [10.113, 2.678, 6.896], [5.676, 0.878, 5.098], [4.321, 4.743, 12.343], [7.445, 2.252, 6.604], [3.631, 7.144, 12.823], [2.158, 2.069, 6.375], [3.341, 7.336, 14.42], [2.629, 6.923, 5.993], [0.197, 3.2, 14.237], [1.363, 6.406, 8.321], [2.294, 5.957, 10.868], [7.486, 5.762, 8.555], [6.693, 7.176, 8.441], [5.198, 10.013, 5.917], [9.321, 0.224, 9.403], [8.448, 8.192, 6.354], [7.526, 5.297, 10.078], [8.146, 7.627, 11.096], [10.499, 6.681, 5.953], [5.989, 3.708, 5.23], [2.122, 2.068, 10.966], [0.195, 7.492, 10.403], [3.377, 1.341, 7.17], [1.393, 0.296, 12.688], [1.363, 6.176, 6.693], [2.731, 1.021, 12.108], [5.959, 2.256, 5.98], [3.87, 0.103, 11.397], [1.162, 3.162, 7.056], [6.44, 9.789, 6.938], [9.023, 5.416, 12.236], [0.992, 6.145, 9.91], [9.53, 9.929, 10.834], [8.837, 1.728, 7.201], [5.156, 6.067, 5.861], [8.263, 9.516, 8.757], [6.666, 4.734, 7.6], [5.213, 7.354, 9.058], [9.729, 4.123, 11.47], [4.788, 8.552, 5.314], [3.056, 5.38, 17.635], [4.719, 6.346, 10.241], [4.737, 2.256, 7.08], [6.402, 0.835, 10.749], [1.644, 3.34, 8.612], [6.424, 5.077, 6.006], [5.397, 9.973, 11.134], [9.712, 4.24, 15.068], [10.336, 1.693, 14.683], [0.118, 3.473, 12.653], [8.926, 6.031, 7.871], [8.643, 1.626, 8.808], [3.774, 10.405, 6.586], [5.823, 4.553, 13.001], [7.764, 6.115, 11.459], [4.245, 7.67, 7.818], [7.83, 5.786, 5.506], [5.29, 8.843, 9.904], [1.404, 4.589, 6.37], [9.909, 8.474, 12.828], [9.6, 8.335, 11.245], [8.938, 6.659, 6.361], [8.978, 0.225, 6.589], [1.692, 3.564, 14.732], [2.813, 1.052, 8.668], [0.063, 4.832, 10.258], [1.667, 1.85, 9.446], [0.377, 0.821, 9.27], [3.753, 6.069, 11.565], [6.538, 5.947, 12.461], [8.029, 9.513, 7.146], [9.495, 7.957, 18.854], [9.566, 1.439, 23.475], [4.318, 9.272, 22.374], [0.819, 7.833, 23.899], [6.067, 1.437, 23.476], [9.657, 9.982, 19.363], [9.566, 6.688, 23.474], [2.099, 1.815, 19.465], [2.568, 8.156, 22.082], [7.816, 9.275, 22.377], [2.568, 6.685, 23.471], [4.297, 4.367, 20.221], [0.814, 5.393, 23.841], [0.817, 4.022, 22.373], [9.606, 6.05, 19.754], [7.812, 5.395, 23.848], [2.548, 10.466, 19.706], [4.43, 9.85, 20.307], [7.818, 2.587, 23.901], [7.587, 6.647, 19.659], [6.067, 2.908, 22.086], [0.8, 4.086, 20.138], [7.818, 7.837, 23.902], [4.316, 7.834, 23.9], [7.816, 4.025, 22.375], [0.98, 6.604, 19.839], [7.596, 8.004, 18.004], [7.713, 2.775, 18.67], [7.706, 9.534, 20.225], [2.567, 2.905, 22.08], [4.315, 2.584, 23.9], [4.17, 7.861, 18.033], [7.812, 0.146, 23.85], [9.555, 0.186, 21.89], [6.475, 1.331, 19.181], [2.214, 7.793, 17.198], [0.82, 2.584, 23.899], [2.563, 0.181, 21.889], [2.587, 5.486, 19.785], [5.706, 6.484, 17.851], [5.868, 9.087, 18.354], [5.182, 4.917, 16.33], [0.914, 9.492, 20.257], [8.415, 10.253, 14.889], [3.886, 7.045, 19.748], [0.818, 9.272, 22.373], [9.566, 8.16, 22.086], [6.062, 0.185, 21.89], [0.814, 0.143, 23.843], [4.317, 4.023, 22.373], [2.564, 5.431, 21.888], [9.586, 1.738, 19.393], [4.118, 3.374, 15.851], [6.067, 6.686, 23.475], [6.061, 5.434, 21.888], [6.041, 5.314, 19.65], [9.085, 4.586, 18.335], [3.289, 8.891, 14.871], [4.318, 0.143, 23.845], [0.791, 3.134, 17.458], [6.068, 8.158, 22.086], [6.253, 4.028, 17.947], [9.555, 5.435, 21.889], [9.474, 0.512, 16.314], [2.019, 9.779, 16.28], [9.567, 2.91, 22.086], [2.567, 1.436, 23.473], [10.01, 10.491, 13.372], [4.317, 5.392, 23.844], [5.965, 9.349, 12.473], [7.57, 4.036, 20.257], [7.764, 7.54, 16.154], [3.485, 1.886, 13.299], [7.422, 1.95, 11.674], [9.643, 6.936, 14.737], [8.739, 2.478, 16.893], [6.061, 4.67, 14.598], [8.386, 10.021, 17.716], [4.428, 6.712, 15.505], [3.025, 2.428, 14.903], [0.612, 2.623, 19.135], [1.861, 6.184, 16.594], [0.198, 5.786, 16.837], [1.934, 6.521, 14.83], [9.902, 4.046, 16.848], [8.656, 3.049, 10.932], [0.502, 10.463, 17.779], [6.108, 10.269, 19.828], [3.304, 9.786, 17.983], [8.519, 1.08, 12.664], [6.282, 9.154, 14.655], [2.628, 1.048, 15.843], [0.308, 9.65, 15.251], [6.424, 3.161, 12.468]]}, "structure_after_r2SCAN": {"cell_angstrom": [10.5, 10.5, 29.0], "elements": "Si O O O O O O Si O Si O O Si O Si Si O O O O O O O Si O Si Si Si O Si O O Si O Si O O O Si Si O O O O O O Si Si O O O O O O Si Si O O O O O Si Si O O O O Si O Si O Si O Hf Hf O Hf Hf Hf O O Hf Hf O O Hf Hf O Hf O O O O O O O Hf O Hf Hf O O O Hf O O O O O O Hf O O Hf O O O Hf O O O Hf O O O Hf O Hf O O O O O O O Hf Hf O Hf Hf O O O O O Ge Sr O O O O Ge Ge Ge O O Ge O O Ge O O Sr O O O", "tags": "0001010101010001011001101010100111000001011010011110001100101100101111101222212122212212112121222111122122112211111112222221122111212121122121111111111111111111111111", "positions_angstrom": [[4.192, 7.309, 6.22], [10.113, 2.678, 6.896], [5.676, 0.878, 5.098], [4.225, 4.656, 12.223], [7.445, 2.252, 6.604], [3.64, 7.079, 12.705], [2.158, 2.069, 6.375], [3.244, 7.236, 14.272], [2.629, 6.923, 5.993], [0.065, 3.056, 14.019], [1.363, 6.406, 8.321], [2.204, 5.903, 10.833], [7.486, 5.762, 8.555], [6.693, 7.176, 8.441], [5.198, 10.013, 5.917], [9.324, 0.217, 9.39], [8.448, 8.192, 6.354], [7.462, 5.273, 10.057], [8.041, 7.606, 11.038], [10.499, 6.681, 5.953], [5.989, 3.708, 5.23], [2.1, 2.052, 10.947], [0.101, 7.439, 10.294], [3.377, 1.341, 7.17], [1.315, 0.185, 12.536], [1.363, 6.176, 6.693], [2.661, 0.918, 12.016], [5.959, 2.256, 5.98], [3.781, 0.008, 11.285], [1.162, 3.162, 7.056], [6.44, 9.789, 6.938], [8.966, 5.397, 12.172], [0.923, 6.097, 9.859], [9.521, 9.87, 10.802], [8.837, 1.728, 7.201], [5.156, 6.067, 5.861], [8.263, 9.516, 8.757], [6.666, 4.734, 7.6], [5.213, 7.354, 9.058], [9.607, 4.096, 11.343], [4.788, 8.552, 5.314], [2.935, 5.193, 17.327], [4.664, 6.294, 10.165], [4.737, 2.256, 7.08], [6.275, 0.827, 10.62], [1.644, 3.34, 8.612], [6.424, 5.077, 6.006], [5.337, 9.96, 11.073], [9.527, 4.062, 14.814], [10.236, 1.547, 14.472], [0.02, 3.358, 12.445], [8.926, 6.031, 7.871], [8.643, 1.626, 8.808], [3.774, 10.405, 6.586], [5.716, 4.482, 12.885], [7.686, 6.092, 11.423], [4.245, 7.67, 7.818], [7.83, 5.786, 5.506], [5.278, 8.807, 9.886], [1.404, 4.589, 6.37], [9.857, 8.348, 12.722], [9.524, 8.255, 11.154], [8.938, 6.659, 6.361], [8.978, 0.225, 6.589], [1.546, 3.443, 14.544], [2.813, 1.052, 8.668], [-0.038, 4.801, 10.15], [1.657, 1.847, 9.43], [0.371, 0.806, 9.26], [3.69, 5.999, 11.459], [6.449, 5.885, 12.397], [8.029, 9.513, 7.146], [9.349, 7.702, 18.584], [9.403, 1.131, 23.162], [4.155, 8.964, 22.061], [0.656, 7.525, 23.586], [5.904, 1.129, 23.163], [9.503, 9.717, 19.095], [9.403, 6.38, 23.161], [1.926, 1.548, 19.177], [2.405, 7.848, 21.769], [7.653, 8.967, 22.064], [2.404, 6.377, 23.158], [4.144, 4.11, 19.92], [0.651, 5.084, 23.528], [0.654, 3.714, 22.06], [9.471, 5.792, 19.474], [7.649, 5.087, 23.535], [2.376, 10.2, 19.414], [4.263, 9.561, 20.002], [7.655, 2.279, 23.588], [7.464, 6.384, 19.455], [5.904, 2.6, 21.773], [0.617, 3.821, 19.832], [7.655, 7.528, 23.589], [4.153, 7.525, 23.587], [7.652, 3.717, 22.062], [0.841, 6.348, 19.579], [7.433, 7.75, 17.779], [7.529, 2.512, 18.382], [7.512, 9.242, 19.901], [2.404, 2.597, 21.768], [4.152, 2.276, 23.587], [4.012, 7.619, 17.67], [7.649, -0.162, 23.537], [9.392, -0.122, 21.577], [6.278, 1.078, 18.886], [1.997, 7.593, 16.947], [0.656, 2.276, 23.586], [2.4, -0.127, 21.576], [2.454, 5.255, 19.488], [5.62, 6.267, 17.643], [5.7, 8.87, 18.0], [5.016, 4.744, 16.182], [0.758, 9.211, 19.964], [8.284, 10.154, 14.615], [3.738, 6.79, 19.405], [0.654, 8.964, 22.06], [9.403, 7.852, 21.773], [5.899, -0.123, 21.577], [0.651, -0.165, 23.53], [4.154, 3.715, 22.06], [2.401, 5.123, 21.575], [9.408, 1.493, 19.097], [3.99, 3.2, 15.668], [5.904, 6.377, 23.162], [5.898, 5.126, 21.575], [5.904, 5.066, 19.394], [8.878, 4.381, 18.038], [3.138, 8.792, 14.679], [4.154, -0.166, 23.532], [0.605, 2.904, 17.167], [5.905, 7.85, 21.773], [6.083, 3.789, 17.69], [9.392, 5.127, 21.576], [9.318, 0.326, 16.088], [1.85, 9.621, 16.062], [9.404, 2.601, 21.773], [2.404, 1.128, 23.16], [9.9, 10.392, 13.149], [4.154, 5.083, 23.531], [5.922, 9.395, 12.426], [7.409, 3.74, 19.968], [7.63, 7.348, 15.924], [3.414, 1.725, 13.232], [7.31, 1.932, 11.524], [9.487, 6.772, 14.536], [8.55, 2.274, 16.608], [5.928, 4.6, 14.478], [8.237, 9.786, 17.443], [4.295, 6.683, 15.451], [2.846, 2.284, 14.781], [0.444, 2.358, 18.83], [1.695, 5.984, 16.321], [0.051, 5.558, 16.586], [1.862, 6.344, 14.577], [9.713, 3.828, 16.58], [8.481, 3.096, 10.804], [0.356, 10.25, 17.558], [5.925, 10.005, 19.504], [3.165, 9.545, 17.706], [8.469, 1.072, 12.434], [6.157, 9.085, 14.607], [2.418, 0.925, 15.725], [0.149, 9.51, 15.037], [6.314, 3.087, 12.385]]}, "run_times": ["melt and quench of 2 cells with the learned potential PET-MAD, 64 runs (166 atoms): 2,012 to 7,295 s each on 4 vCPUs (AMD EPYC, Intel Xeon).", "r²SCAN relaxation, 128 runs (166 atoms): 103 to 1,021 s each on 16 vCPUs (AMD EPYC, Intel Xeon).", "HSE06 single point, 4 runs (166 atoms): 735 to 802 s each on 16 vCPUs (AMD EPYC, Intel Xeon)."]}